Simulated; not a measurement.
{"formula": "Ru(TeO3)2", "space_group": "P2_1/c", "property": "band gap", "method": {"name": "HSE06, without phonons or spin–orbit coupling", "program": "dft", "known_error": "In our one test on a magnet of a 4d or 5d metal HSE06's gap was about 2 eV wider than the measured one, and in 44 magnetic insulators of 3d metals it missed by 0.7 eV on average."}, "notes": ["Whether the gap is direct is judged in the zone of the magnetic cell, which is twice as large as the crystal's primitive cell and folds its bands.", "Spin–orbit coupling, which is left out, may change this gap.", "The remaining notes are on the crystal's structure and ground state.", "The magnetic orders were compared without spin–orbit coupling, which is strong on Ru, and can change which is lowest.", "r²SCAN can choose the wrong magnetic order, or give one to a crystal that really has none."], "values": {"band_gap_eV": 2.09, "gap_type": "direct", "least_direct_gap_eV": 2.09, "band_gap_with_spin_orbit_eV": null}, "structure": {"cell": {"a": 5.402, "b": 7.105, "c": 9.17, "beta": 123.76}, "sites": [["Ru", "2a", 0, 0, 0], ["Te", "4e", 0.3122, 0.1585, 0.7903], ["O", "4e", 0.1869, 0.0881, 0.2468], ["O", "4e", 0.2757, 0.7145, 0.5845], ["O", "4e", 0.3067, 0.1516, -0.0032]], "relaxed_in": "r²SCAN", "starting_structure": "a calculated one from the Open Quantum Materials Database"}, "ground_state": {"method": "r²SCAN", "program": "dft", "energy_above_hull_meV_per_atom": 39, "band_gap_eV": 0.69, "band_gap_with_spin_orbit_eV": 0.68, "magnetic_order": "antiferromagnetic"}, "notes_on_the_results": {"notes": ["HSE06 with spin–orbit coupling isn't set up here for magnets. The change that the coupling makes in r²SCAN would leave a gap of 2.08 eV, but what it does to this partly filled shell there needn't hold in HSE06."]}, "run_times": {"this_property": ["HSE06 single point with band energies (36 atoms, 18 k-points, bands at 7 k-points, spin-polarised): 65 s on 32 vCPUs (AMD EPYC)."]}}